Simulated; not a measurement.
{"formula": "NiGa2Al6", "space_group": "P-62m", "property": "plasma frequency and Fermi velocity", "method": {"name": "r²SCAN", "program": "The DFT code and BoltzTraP2 26.3.1", "known_error": "In our tests on 28 metals, its plasma frequencies missed the measured ones by 13% in the median and were mostly too high, most of all in the magnets Fe and FeSn, at 1.7 and 2.6 times the measured."}, "notes": ["BoltzTraP2 interpolated the bands from 140 irreducible k-points. The sums over the Fermi surface are at 300 K, without spin–orbit coupling. The plasma frequency is Drude's, unscreened. All electrons are taken to have one mean free path λ, which isn't calculated. Correlations that make electrons heavier are left out."], "values": {"plasma_frequency_eV": 6.57, "rms_fermi_velocity_1e5_m_per_s": 12.0, "resistivity_times_mean_free_path_1e-16_ohm_m2": 14.1, "lowest_plasma_frequency_eV": 5.25, "highest_plasma_frequency_eV": 8.62, "resistivity_times_mean_free_path_along_best_axis_1e-16_ohm_m2": 8.39, "resistivity_times_mean_free_path_along_worst_axis_1e-16_ohm_m2": 21.4}, "structure": {"cell": {"a": 6.667, "c": 3.697}, "sites": [["Ni", "1a", 0, 0, 0], ["Ga", "2d", "1/3", "2/3", 0.5], ["Al", "3f", 0.3689, 0, 0], ["Al", "3g", 0.7567, 0, 0.5]], "relaxed_in": "r²SCAN", "starting_structure": "a calculated one from the Alexandria database"}, "ground_state": {"method": "r²SCAN", "program": "dft", "energy_above_hull_meV_per_atom": 34, "magnetic_order": "none"}, "notes_on_the_results": {"notes": ["The plasma frequency is 5.25 eV in the ab plane and 8.62 along c, with a root mean square of 6.57. On their own k-mesh, these sums have 0.18 states per eV and atom at the Fermi level.", "The resistivity times λ is 21.4 × 10⁻¹⁶ Ω m² in the ab plane and 8.39 along c, with a harmonic mean of 14.1."]}, "run_times": {"this_property": ["r²SCAN single point with band energies, 2 runs (9 atoms, 396 k-points): 13 s (bands at 56 k-points) and 17 s (bands at 140 k-points) on 4 vCPUs (AMD EPYC).", "r²SCAN single point with band energies (9 atoms, 396 k-points, bands at 320 k-points): 10 s on 16 vCPUs (AMD EPYC).", "BoltzTraP2, band interpolation and Boltzmann transport, 2 runs (9 atoms, 6 bands): 12 s (56 irreducible k-points) and 13 s (140 irreducible k-points) on 4 vCPUs (Intel Xeon).", "Together these used 6.3 vCPU-minutes."]}}